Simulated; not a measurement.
{"material": "amorphous GeO₂", "defect": "interstitial O", "method": "These results are calculated by density functional theory, in the hybrid HSE06 unless a key names another functional. The film is modelled by 6 periodic cells, with no surface, which were chosen from 11 for a low energy and a wide gap. First the learned potential PET-MAD-S 1.6 quenched them from the melt at about 60 K/ps, with springs to keep hot anions from pairing. r²SCAN then aged each by keeping whichever of over 100 local disturbances lowered it, and r²SCAN+rVV10 relaxed it to zero stress. Plain r²SCAN then relaxed its atoms once more. Each site is a random hollow of a cell. The film only relaxes about the defect, and isn't melted or annealed with it. The search can move the defect by a bond or more, and to another place at each charge. Our plane-wave PAW DFT code relaxed each charge at fixed volume and spin, first in r²SCAN (500 eV) from distorted starts and from the neighbouring charges' structures, and then in HSE06 (450 eV) from the best of those, at the k-point (¼, ¼, ¼), with Γ too for the band edges. Spin–orbit coupling and zero-point motion are left out. Charged cells have Kumagai and Oba's correction, and vertical levels that of Gake et al., both in our own code, with the film's dielectric constants from perturbation theory in r²SCAN, at Γ in one to three of its cells.", "known_error": "In our tests, mostly on vacancies, H and main-group guests in oxides and nitrides, a site's thermodynamic level in HSE06 moved by 0.05 eV in VASP at the same structures (root mean square), by 0.2 in a cell four times as large, and by 0.2 with 60% more starts, which moved a mean of six sites by 0.1. Most hardly moved, and a few by 1 eV or more. Those starts moved HSE06's vertical levels by 0.4 eV, and formation energies in both HSE06 and r²SCAN by 0.2, apart from two sites in Si₃N₄. Where we compared them, HSE06's gaps of such cells lay from about 1.5 eV under measured ones (SiO₂ and AlN) to about 1 over (Nb₂O₅), so whether a level near an edge is in a real film's gap isn't settled.", "check_against_measurements": "In HSE06, eleven vertical levels in amorphous oxides were 0.9 eV from measured absorption, photoemission and detrapping energies (root mean square), which misses our bar of 0.6, though an absorption also has the attraction that these leave out. The error in a change was 1.2 eV, against 2.1 for predicting none. HSE06's thermodynamic levels in two silicate glasses failed against redox potentials in melts: under 80% of pairs were in order, and changes were worse than predicting none. A melt compensates each charge and these cells don't, and the errors follow the defect's charge, by about 1 eV for each unit.", "definitions": "A level is the Fermi level at which two relaxed charges are equal in energy, whatever barrier lies between them. A vertical level keeps the atoms of its first charge, and has no attraction between electron and hole. Each method's edges are its own highest filled and lowest empty levels of the same cell with nothing added. They can be tail states, and they and the film's own traps can lie on the miscoordinated atoms that a fast quench leaves. U is the level at which a charge gains an electron less that at which it loses one. It is given only at sites where every carrier is on or beside the defect, so its mean needn't be the difference of the mean levels. A carrier counts as spread if under about half of it lies in a sphere of 15 atoms' volume. So small a cell can't hold a shallow, hydrogen-like state. A state with no unpaired electron is spin-restricted. Each method has its own state of each charge, which is the lowest that it found, except that one with a spread carrier has to be 0.7 eV lower to count, and one with a carrier trapped elsewhere 0.5 eV. Charges that weren't tried can be lower, as the film itself can trap further carriers. A bond is any contact within 0.45 Å of the covalent radii's sum that no third atom bridges at over 80°. Formation energies have the Fermi level at the method's own valence edge, and exchange atoms with O₂ molecules. They leave out what the glass itself gained, where undoing the defect shows a gain. An atom's spin or share is that in its Voronoi cell.", "charges_tried": ["+1", "0", "−1", "−2"], "site": "6 of 6", "place_angstrom": [3.93, 11.82, 4.29], "the_host_cells_atoms_by_number_of_bonds_in_r2scan": {"Ge": {"4": 36}, "O": {"2": 72}}, "structure_before_relaxing_made_from_the_r2scan_host": {"lattice_angstrom": [[12.216, -0.336, -0.375], [-0.352, 12.298, 0.174], [-0.378, 0.186, 11.481]], "positions_angstrom": {"Ge1": [4.86, 0.44, 0.19], "Ge2": [6.83, 8.52, 10.1], "Ge3": [-0.54, 3.35, 10.43], "Ge4": [0.73, 9.36, 10.86], "Ge5": [4.32, 2.21, 8.97], "Ge6": [9.07, 8.0, 1.31], "Ge7": [1.39, 0.42, 5.83], "Ge8": [5.92, 10.61, 8.27], "Ge9": [1.84, 3.31, 5.37], "Ge10": [2.24, 6.26, 4.77], "Ge11": [1.4, 2.48, 8.1], "Ge12": [11.34, 9.26, 7.46], "Ge13": [0.03, 0.58, 3.05], "Ge14": [2.13, 7.08, 8.0], "Ge15": [7.05, 9.04, 5.98], "Ge16": [1.27, 8.75, 3.51], "Ge17": [6.58, 1.39, 7.22], "Ge18": [6.08, 2.75, 1.65], "Ge19": [10.29, 5.98, 3.48], "Ge20": [3.29, 4.46, 1.14], "Ge21": [4.14, 5.23, 9.86], "Ge22": [1.81, 9.72, 6.42], "Ge23": [4.03, 10.02, 10.54], "Ge24": [-0.35, 6.58, 10.3], "Ge25": [3.63, 7.49, 2.4], "Ge26": [1.88, 1.79, 1.03], "Ge27": [6.91, 4.95, 11.27], "Ge28": [7.38, 5.02, 2.96], "Ge29": [11.21, 3.07, 3.67], "Ge30": [9.01, 1.97, 5.55], "Ge31": [6.43, 7.96, 3.19], "Ge32": [9.42, 6.96, 6.29], "Ge33": [11.46, 10.01, 1.29], "Ge34": [9.22, 1.82, 8.48], "Ge35": [9.28, 11.52, 6.87], "Ge36": [8.71, 6.24, 9.04], "O37": [11.63, 1.87, 2.5], "O38": [2.03, 3.4, 1.7], "O39": [2.29, 3.55, 7.04], "O40": [2.88, 4.55, 10.86], "O41": [0.54, 10.41, 0.48], "O42": [0.18, 3.42, 8.85], "O43": [-0.02, 9.72, 9.33], "O44": [9.75, 2.62, 7.01], "O45": [10.88, 11.55, 1.84], "O46": [1.59, 0.6, 2.27], "O47": [3.52, 6.52, 8.88], "O48": [2.37, 8.69, 2.14], "O49": [0.56, 1.89, -0.12], "O50": [5.15, 1.23, 10.16], "O51": [9.58, 0.33, 5.34], "O52": [1.99, 6.26, 6.47], "O53": [7.41, 7.42, 8.84], "O54": [8.11, 7.6, -0.08], "O55": [2.33, 1.67, 4.97], "O56": [-0.35, 4.98, 11.04], "O57": [7.47, 2.04, 8.59], "O58": [10.27, 6.95, 2.03], "O59": [6.99, 3.31, 3.04], "O60": [6.51, 3.29, 11.62], "O61": [4.78, 3.91, 1.82], "O62": [9.41, 0.08, 8.22], "O63": [2.63, 1.84, 9.15], "O64": [5.15, 8.23, 2.01], "O65": [6.4, 11.95, 7.29], "O66": [4.89, 1.72, 7.39], "O67": [8.73, 5.37, 3.98], "O68": [9.08, 5.65, 7.42], "O69": [2.01, 11.43, 6.69], "O70": [8.31, 10.18, 6.35], "O71": [6.22, 6.23, 3.46], "O72": [10.04, 9.28, 0.63], "O73": [10.02, 8.15, 7.45], "O74": [4.78, 3.89, 8.95], "O75": [5.81, 9.23, 7.19], "O76": [5.75, 1.04, 1.59], "O77": [2.24, 9.49, 4.76], "O78": [9.56, 2.81, 4.15], "O79": [-0.15, 12.2, 4.83], "O80": [3.34, 1.26, 0.28], "O81": [10.88, 10.87, 7.05], "O82": [10.2, 6.75, 9.81], "O83": [3.65, 7.04, 4.11], "O84": [11.3, 4.65, 2.97], "O85": [0.3, 7.75, 11.42], "O86": [0.6, 6.76, 8.8], "O87": [2.43, 4.57, 4.33], "O88": [7.99, 8.47, 2.6], "O89": [8.1, 4.91, 10.01], "O90": [4.17, 11.19, 11.86], "O91": [10.01, 2.49, 9.87], "O92": [5.13, 8.65, 10.6], "O93": [2.62, 8.74, 7.64], "O94": [0.89, 7.09, 3.99], "O95": [7.26, 2.0, 5.72], "O96": [0.08, 3.34, 5.4], "O97": [2.45, 9.33, 10.61], "O98": [4.36, 10.87, 9.03], "O99": [10.63, 6.73, 5.05], "O100": [-0.19, 9.58, 3.14], "O101": [7.88, 5.41, 1.32], "O102": [7.87, 7.52, 5.71], "O103": [6.14, 9.1, 4.48], "O104": [7.12, 10.16, 9.5], "O105": [0.17, 9.12, 6.52], "O106": [5.48, 5.87, 10.8], "O107": [0.64, 1.18, 7.22], "O108": [3.06, 6.14, 1.46], "O109": [3.93, 11.82, 4.29]}}, "gap_in_hse06_ev": 5.16, "gap_in_r2scan_ev": 3.88, "levels": [{"charges": "+1/0", "above_valence_edge_in_hse06_ev": 1.58, "below_conduction_edge_in_hse06_ev": 3.58, "above_valence_edge_in_r2scan_ev": 0.7}, {"charges": "0/−1", "above_valence_edge_in_hse06_ev": 4.08, "below_conduction_edge_in_hse06_ev": 1.08, "above_valence_edge_in_r2scan_ev": 2.91}, {"charges": "−1/−2", "above_valence_edge_in_hse06_ev": 3.18, "below_conduction_edge_in_hse06_ev": 1.98, "above_valence_edge_in_r2scan_ev": 2.27}, {"charges": "0/−2", "above_valence_edge_in_hse06_ev": 3.63, "below_conduction_edge_in_hse06_ev": 1.53, "above_valence_edge_in_r2scan_ev": 2.59}], "vertical_levels": [{"from_charge": "+1", "to_charge": "0", "above_valence_edge_in_hse06_ev": 3.45, "below_conduction_edge_in_hse06_ev": 1.71}, {"from_charge": "0", "to_charge": "+1", "above_valence_edge_in_hse06_ev": -0.09, "below_conduction_edge_in_hse06_ev": 5.25, "notes_on_hse06": ["Here it lies within the valence band."]}, {"from_charge": "−1", "to_charge": "0", "above_valence_edge_in_hse06_ev": 0.77, "below_conduction_edge_in_hse06_ev": 4.39}, {"from_charge": "−1", "to_charge": "−2", "above_valence_edge_in_hse06_ev": 6.61, "below_conduction_edge_in_hse06_ev": -1.45, "notes_on_hse06": ["Here it lies within the conduction band."]}, {"from_charge": "−2", "to_charge": "−1", "above_valence_edge_in_hse06_ev": 1.34, "below_conduction_edge_in_hse06_ev": 3.82}], "u_by_charge_in_hse06_ev": {"0": 2.5, "−1": -0.9}, "states_in_hse06": [{"charge": "+1", "unpaired_electrons": 1, "carriers": "on or beside the defect", "lowest_of_the_charges_tried_at_fermi_levels": "below 1.58 eV", "formation_energy_in_hse06_ev": -0.7, "formation_energy_in_r2scan_ev": 0.09, "correction_included_in_hse06_ev": 0.29, "bonds_of_the_added_O": "Ge at 1.73, Ge at 1.74 Å", "O_atoms_that_moved_over_1.2_angstrom_and_may_have_moved_the_defect": 3, "new_bonds_between_anions": ["O86–O105 at 1.29 Å"], "atoms_with_most_spin": [{"atom": "O86", "spin": 0.51, "from_the_added_atom_angstrom": 5.8, "bonds": "O at 1.29, Ge at 2.01 Å"}, {"atom": "O105", "spin": 0.47, "from_the_added_atom_angstrom": 5.0, "bonds": "O at 1.29, Ge at 1.95 Å"}], "unpaired_electrons_tried_in_either_method": [1, 3], "starts": {"HSE06": 2, "r²SCAN": 27}, "largest_force_ev_per_angstrom": 0.025, "relaxed_positions_of_atoms_that_moved_over_0.15_angstrom": {"Ge3": [-0.67, 3.22, 10.54], "Ge11": [1.36, 2.6, 8.18], "Ge14": [2.82, 7.24, 7.64], "Ge20": [3.41, 4.57, 0.83], "Ge21": [4.43, 5.29, 9.65], "Ge22": [1.91, 9.83, 6.32], "Ge24": [-0.59, 6.47, 10.64], "Ge27": [7.07, 4.81, 11.26], "Ge34": [9.15, 1.67, 8.53], "O37": [11.46, 1.9, 2.52], "O38": [2.23, 3.4, 1.31], "O39": [2.15, 3.73, 7.09], "O40": [2.97, 4.97, 10.57], "O42": [0.11, 3.46, 9.01], "O46": [1.62, 0.87, 2.44], "O47": [4.14, 6.53, 8.46], "O49": [0.48, 1.79, -0.03], "O52": [2.12, 6.37, 6.36], "O55": [2.36, 1.77, 5.12], "O56": [-0.61, 4.86, 11.24], "O57": [7.41, 1.84, 8.62], "O60": [6.78, 3.14, 11.66], "O61": [4.94, 3.99, 1.35], "O63": [2.62, 2.09, 9.26], "O69": [0.4, 9.05, 6.68], "O74": [4.94, 3.83, 8.89], "O76": [5.55, 1.09, 1.62], "O77": [2.22, 9.61, 4.64], "O78": [9.49, 2.89, 4.26], "O80": [3.1, 0.72, 0.22], "O86": [0.46, 6.36, 8.93], "O89": [8.24, 4.81, 9.98], "O90": [4.33, 11.12, 11.87], "O91": [9.92, 2.3, 9.94], "O93": [3.03, 8.92, 7.34], "O105": [1.47, 7.15, 9.04], "O106": [5.72, 5.79, 10.7], "O109": [2.01, 11.51, 6.67]}}, {"charge": "0", "unpaired_electrons": 0, "carriers": "on or beside the defect", "lowest_of_the_charges_tried_at_fermi_levels": "above 1.58 eV and below 3.63 eV", "formation_energy_in_hse06_ev": 0.88, "formation_energy_in_r2scan_ev": 0.79, "bonds_of_the_added_O": "Ge at 1.73, Ge at 1.74 Å", "O_atoms_that_moved_over_1.2_angstrom_and_may_have_moved_the_defect": 3, "new_bonds_between_anions": ["O86–O105 at 1.44 Å"], "other_minima": [{"uncorrected_energy_over_this_in_hse06_ev": 0.55, "unpaired_electrons": 0}], "unpaired_electrons_tried_in_either_method": [0, 2], "starts": {"HSE06": 2, "r²SCAN": 34}, "largest_force_ev_per_angstrom": 0.017, "relaxed_positions_of_atoms_that_moved_over_0.15_angstrom": {"Ge3": [-0.7, 3.22, 10.57], "Ge14": [2.57, 7.28, 7.81], "Ge20": [3.36, 4.51, 0.95], "Ge21": [4.29, 5.26, 9.72], "Ge22": [1.95, 9.84, 6.32], "Ge24": [-0.54, 6.43, 10.52], "Ge27": [6.99, 4.82, 11.25], "Ge34": [9.14, 1.67, 8.53], "O37": [11.47, 1.87, 2.53], "O38": [2.14, 3.41, 1.48], "O39": [2.13, 3.69, 7.11], "O40": [2.93, 4.72, 10.68], "O42": [0.04, 3.35, 9.0], "O43": [-0.11, 9.88, 9.4], "O44": [9.66, 2.55, 7.1], "O46": [1.61, 0.78, 2.43], "O47": [3.89, 6.57, 8.66], "O49": [0.46, 1.8, 0.01], "O52": [2.21, 6.33, 6.41], "O55": [2.34, 1.78, 5.08], "O56": [-0.66, 4.84, 11.25], "O57": [7.4, 1.85, 8.62], "O60": [6.65, 3.16, 11.65], "O61": [4.85, 3.93, 1.59], "O63": [2.6, 2.0, 9.21], "O69": [0.37, 9.17, 6.58], "O73": [10.17, 8.13, 7.44], "O76": [5.6, 1.05, 1.62], "O77": [2.28, 9.62, 4.63], "O80": [3.14, 0.89, 0.24], "O82": [10.08, 6.75, 9.93], "O86": [0.45, 6.17, 9.03], "O91": [9.9, 2.27, 9.96], "O93": [2.99, 8.91, 7.37], "O105": [1.07, 7.44, 8.77], "O109": [2.07, 11.54, 6.63]}}, {"charge": "−1", "unpaired_electrons": 1, "carriers": "on or beside the defect", "formation_energy_in_hse06_ev": 4.96, "formation_energy_in_r2scan_ev": 3.69, "correction_included_in_hse06_ev": 0.27, "bonds_of_the_added_O": "Ge at 1.78 Å", "O_atoms_that_moved_over_1.2_angstrom_and_may_have_moved_the_defect": 1, "atoms_with_most_spin": [{"atom": "O109", "spin": 0.93}], "other_minima": [{"uncorrected_energy_over_this_in_hse06_ev": 0.07, "unpaired_electrons": 1}, {"uncorrected_energy_over_this_in_hse06_ev": 1.78, "unpaired_electrons": 1, "carriers": "some spread over the cell"}], "unpaired_electrons_tried_in_either_method": [1], "starts": {"HSE06": 3, "r²SCAN": 31}, "largest_force_ev_per_angstrom": 0.026, "relaxed_positions_of_atoms_that_moved_over_0.15_angstrom": {"Ge15": [7.1, 9.42, 5.77], "Ge26": [1.9, 1.63, 0.98], "Ge31": [6.34, 7.85, 3.22], "Ge32": [9.42, 7.16, 6.26], "Ge34": [9.16, 1.97, 8.64], "Ge35": [9.22, 11.57, 7.24], "O38": [2.25, 3.22, 1.62], "O43": [0.19, 9.67, 9.28], "O44": [9.69, 2.71, 7.13], "O51": [9.52, 0.31, 5.66], "O57": [7.42, 2.2, 8.67], "O61": [4.9, 3.99, 1.66], "O62": [9.46, 0.25, 8.54], "O63": [2.6, 2.0, 9.24], "O64": [5.13, 8.03, 1.92], "O65": [6.52, 12.09, 7.5], "O68": [8.98, 5.81, 7.31], "O69": [2.15, 11.47, 6.58], "O70": [8.26, 10.16, 7.07], "O73": [10.2, 8.13, 7.5], "O75": [5.81, 9.42, 7.02], "O76": [5.6, 1.1, 1.58], "O80": [3.14, 0.72, 0.21], "O81": [10.87, 11.0, 7.37], "O90": [4.43, 11.16, 11.82], "O91": [9.98, 2.68, 10.0], "O97": [2.51, 9.43, 10.73], "O102": [8.07, 7.92, 5.54], "O103": [5.88, 8.83, 4.53], "O105": [0.14, 9.4, 6.46], "O108": [2.94, 6.04, 1.48], "O109": [7.42, 10.78, 4.67]}}, {"charge": "−2", "unpaired_electrons": 0, "lowest_of_the_charges_tried_at_fermi_levels": "above 3.63 eV", "formation_energy_in_hse06_ev": 8.14, "formation_energy_in_r2scan_ev": 5.96, "correction_included_in_hse06_ev": 0.78, "bonds_of_the_added_O": "Ge at 1.74, Ge at 1.76 Å", "O_atoms_that_moved_over_1.2_angstrom_and_may_have_moved_the_defect": 4, "other_minima": [{"uncorrected_energy_over_this_in_hse06_ev": 0.5, "unpaired_electrons": 0}], "unpaired_electrons_tried_in_either_method": [0], "starts": {"HSE06": 2, "r²SCAN": 19}, "largest_force_ev_per_angstrom": 0.014, "relaxed_positions_of_atoms_that_moved_over_0.15_angstrom": {"Ge12": [11.53, 9.08, 7.58], "Ge14": [1.93, 7.06, 8.12], "Ge21": [4.19, 5.37, 9.72], "Ge24": [-0.22, 6.59, 10.01], "O38": [2.2, 3.36, 1.61], "O40": [3.15, 4.47, 10.83], "O41": [0.58, 10.35, 0.62], "O42": [-0.04, 3.16, 8.83], "O43": [-0.03, 10.12, 9.46], "O47": [3.63, 6.66, 8.75], "O50": [5.09, 1.38, 10.18], "O51": [9.73, 0.34, 5.4], "O56": [-0.63, 5.0, 10.92], "O63": [2.63, 2.02, 9.22], "O65": [6.23, 11.91, 7.25], "O69": [0.2, 9.42, 6.41], "O70": [8.2, 10.33, 6.16], "O73": [9.95, 8.31, 7.34], "O74": [4.83, 4.01, 8.82], "O80": [3.16, 0.88, 0.23], "O81": [10.89, 10.74, 7.16], "O85": [0.31, 7.76, 11.25], "O86": [1.24, 5.85, 9.28], "O90": [4.37, 11.22, 11.8], "O91": [9.92, 2.33, 9.95], "O105": [0.16, 7.75, 8.44], "O107": [0.81, 1.08, 7.26], "O109": [2.26, 11.44, 6.55]}}]}